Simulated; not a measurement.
{"formula": "SrAgZn3", "space_group": "Cmcm", "property": "Bader charges", "method": {"name": "r²SCAN, with Bader's analysis of the density", "program": "our DFT code", "known_error": "In our tests on over 100 crystals, our DFT code's and VASP's mean charges of an element differed by 0.01 e in the median, and by about 0.3 e at most, in perchlorates, where our DFT code's match a calculation with all the electrons."}, "notes": ["Sites are numbered by element in the order of the structure's list, and are given only where an element's atoms differ by 0.05 e or more.", "A Bader charge is not an oxidation state: in a salt it's usually smaller, and in an alloy it also counts how the atoms share the space.", "Our own script averages the atoms' charges, and gives any maximum of the density on a bond between two like atoms of a non-metal or metalloid to those atoms.", "Electrons between the atoms, as in an electride, count as an atom's unless the density has a maximum there."], "structure": {"cell": {"a": 6.392, "b": 10.578, "c": 6.176}, "sites": [["Sr", "4c", 0, 0.2351, 0.25], ["Ag", "4c", 0, 0.8964, 0.25], ["Zn", "4c", 0, 0.647, 0.25], ["Zn", "8e", 0.2924, 0, 0]], "relaxed_in": "r²SCAN", "starting_structure": "a calculated one from the Alexandria database"}, "values": {"mean_charges_e": {"Sr": 1.4, "Ag": -0.7, "Zn": -0.23}, "charges_of_unlike_sites_e": {"Zn1": -0.39, "Zn2": -0.15}, "mean_basin_volumes_Å3": {"Sr": 19.7, "Ag": 25.6, "Zn": 19.7}}, "ground_state": {"method": "r²SCAN", "program": "our DFT code", "energy_above_hull_meV_per_atom": 41, "magnetic_order": "none"}, "run_times": {"this_property": ["Our DFT code, r²SCAN single point with Bader charges (10 atoms, 448 k-points): 31 s on 4 vCPUs (AMD EPYC)."]}}